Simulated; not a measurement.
{"formula": "Pt2B", "space_group": "P6_3/mmc", "property": "relaxed structure and ground state", "method": {"name": "vdW-DF-cx", "program": "VASP 6.6.1", "in_general": "The crystal is relaxed with density functional theory in VASP, a plane-wave PAW code, using vdW-DF-cx, a nonlocal van der Waals functional, with spin. DFT starts from a learned potential's guess (PET-MAD or PET-OMat) where that lies near the starting structure, and from the starting structure too where the guess goes far. A few collinear magnetic orders are tried wherever a moment survives, and the relaxation keeps the starting symmetry unless such an order lowers it. All this is at 0 K, for perfectly ordered crystals, without zero-point energy, spin–orbit coupling or a Hubbard U. VASP gives the energies, forces and stresses, and our own optimiser moves the atoms and the cell, with the stress corrected for the finite cutoff."}, "values": {"volume_Å3_per_atom": 12.67, "density_g_per_cm3": 17.52, "formation_energy_eV_per_atom": -0.184, "band_gap_eV": 0.0, "magnetic_order": "none"}, "structure": {"cell": {"a": 2.911, "c": 10.357}, "sites": [["Pt", "4f", "1/3", "2/3", 0.6149], ["B", "2c", "1/3", "2/3", 0.25]], "relaxed_in": "vdW-DF-cx", "starting_structure": "a calculated one from the Materials Project", "before_relaxation": {"space_group": "P6_3/mmc", "cell": {"a": 2.928, "c": 10.357}, "sites": [["Pt", "4f", "1/3", "2/3", 0.6162], ["B", "2c", "1/3", "2/3", 0.25]]}}, "notes_on_the_results": {"notes": ["Relaxed Pt₂B: space group P6_3/mmc, 6 atoms in the primitive cell, 12.67 Å³ per atom, 17.52 g/cm³", "Neighbours: Pt has 3 B at 2.19 Å and 10 Pt (1 at 2.80 and 9 at 2.91 Å). B has 6 Pt at 2.19 Å [BPt₆ trigonal prism].", "Formation energy: −0.184 eV per atom, from fcc Pt (space group Fm-3m) and α-rhombohedral B (space group R-3m).", "Magnetism: no moments. No lower state came from starting with parallel spins.", "Band gap (vdW-DF-cx): none, so it is a metal. The density of states at the Fermi level, averaged over about 0.1 eV, is 0.65 per eV per atom."], "on_the_method": {"caveats": ["This is the hexagonal structure that was first published. A later study finds Pt₂B to be monoclinic."]}}, "run_times": {"this_calculation": ["VASP, vdW-DF-cx single point, 4 runs (6 atoms): from 24 s (363 k-points, light settings) to 77 s (784 k-points) on 16 vCPUs, summing to 2.6 min.", "The learned potential PET-OMat, finite-difference Hessian to precondition DFT's relaxation, 2 runs (6 atoms): 9 to 10 s each on 4 vCPUs (AMD EPYC).", "VASP, vdW-DF-cx relaxation, 2 runs (6 atoms, 4 steps): 82 s (300 k-points) and 2.5 min (784 k-points) on 16 vCPUs.", "VASP, vdW-DF-cx single point with band energies (6 atoms, 784 k-points, bands at 125 k-points): 60 s on 16 vCPUs (Intel Xeon).", "Together these used 2.0 vCPU-hours."]}}